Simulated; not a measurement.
{"formula": "La2VN3", "space_group": "Immm", "property": "relaxed structure and formation energy", "method": {"name": "r²SCAN", "program": "dft", "known_error": "On magnetic metals in our tests, it missed measured formation enthalpies by 0.08 eV per atom and volumes by 2% on average. Its competing phases and elements may have used any of our builds. Put on one zero, their energies agreed within 0.13 meV per atom in nine of ten, but about one magnetic run in fifty ended in another state."}, "notes": ["A learned potential took the relaxation's first steps, and DFT finished it. No distortion of lower symmetry was looked for, except any that an order of spins or orbitals brings, so the crystal may be unstable against one.", "The hull is built from a list of measured and predicted phases of these elements, in the same method. Most of those were relaxed by a learned potential and then loosely by DFT, which in a few left the potential's cell as it was.", "In our tests the cohesive energies of 22 transition metals missed by 0.4 eV per atom on average, and a compound carries its elements' errors in proportion.", "The states at the Fermi level are averaged over about 0.1 eV.", "A label such as N1 counts that element's sites, in the structure's order.", "The formation energy is relative to double hcp La, bcc V and N₂ molecules.", "r²SCAN can give a metal moments that are too large, or that the real one lacks, and can choose the wrong order."], "caution": "Some of these results are doubtful; see the notes after them.", "structure": {"cell": {"a": 3.634, "b": 3.921, "c": 12.886}, "sites": [["La", "4i", 0, 0, 0.3548], ["V", "2a", 0, 0, 0], ["N", "2d", 0.5, 0, 0.5], ["N", "4i", 0, 0, 0.1524]], "relaxed_in": "r²SCAN", "before_relaxation": {"source": "a calculated one, made by putting other elements into a structure from the Materials Project or the Crystallography Open Database and relaxing it with the learned potential PET-OMat", "space_group": "Immm", "cell": {"a": 3.62, "b": 3.924, "c": 12.954}, "sites": [["La", "4i", 0, 0, 0.355], ["V", "2a", 0, 0, 0], ["N", "2d", 0.5, 0, 0.5], ["N", "4i", 0, 0, 0.1525]]}}, "values": {"formation_energy_eV_per_atom": -1.446, "energy_above_hull_meV_per_atom": 62, "cohesive_energy_eV_per_atom": 5.93, "band_gap_eV": 0.0, "states_at_fermi_level_per_eV_per_atom": 0.14, "unenhanced_sommerfeld_coefficient_mJ_per_K2_per_mol_of_atoms": 0.33, "density_g_per_cm3": 6.71, "volume_Å3_per_atom": 15.3, "magnetic_order": "antiferromagnetic", "kind_of_order_is_decided_in_this_method": true, "net_moment_μB_per_formula_unit": 0.0, "dimensions_of_bonding": 3, "is_polar": false, "nearest_neighbours_Å": {"V–N": 1.96, "La–N": 2.61}, "neighbours": {"La": "7 N (3 at 2.61 and 4 at 2.67 Å), 4 V at 3.26 Å and 9 La at 3.63 to 3.92 Å", "V": "4 N at 1.96 Å and 8 La at 3.26 Å", "N1": "2 V at 1.96 Å (180° apart) and 4 La at 2.61 Å", "N2": "1 V at 1.96 Å and 5 La (1 at 2.61 and 4 at 2.67 Å)"}, "shortest_distances_of_other_pairs_Å": {"V–V": 3.63}, "lowest_mixture_of_other_formulas": [{"formula": "La3V2N6", "space_group": "I4/mmm", "share_of_atoms": 0.458, "formation_energy_eV_per_atom": -1.533, "structure_is_from": "the Materials Project"}, {"formula": "LaN", "space_group": "I4mm", "share_of_atoms": 0.417, "formation_energy_eV_per_atom": -1.531, "structure_is_from": "our own calculations"}, {"formula": "V2N", "space_group": "P-31m", "share_of_atoms": 0.125, "formation_energy_eV_per_atom": -1.094, "structure_is_from": "the Materials Project"}], "energy_above_that_mixture_meV_per_atom": 31}, "notes_on_the_results": {"notes": ["Through its 7 N, La shares faces with 2 La, edges with 7 La and 4 V, and corners with 6 La and 1 V. Through its 4 N, V shares edges with 8 La, and corners with 2 La and 2 V (V–N–V 180°).", "The crystal lies 62 meV per atom above another structure of this formula, one built by analogy with a form of Sr₂VN₃, in space group C2/c. That structure has a formation energy of −1.508 eV per atom and 15.2 Å³ per atom, and is listed with 24 atoms in its primitive cell. On its own mesh of k-points, that structure's gap is zero in r²SCAN.", "The LaN in the mixture lies 12 meV per atom below a measured form, which is in space group Fm-3m (COD 1537959).", "It has no gap, as the valence and conduction bands overlap, by at least 0.45 eV.", "Its bands, in r²SCAN, touch or overlap only slightly, and that functional can close a real gap."]}, "run_times": {"relaxation_and_ground_state": ["r²SCAN single point, 3 runs (6 atoms, spin-polarised): from 8 s (100 k-points) to 19 s (480 k-points, light settings) on 4 vCPUs (Intel Xeon), summing to 44 s.", "r²SCAN single point (12 atoms, 240 k-points, spin-polarised, light settings): 10 s on 16 vCPUs (AMD EPYC).", "r²SCAN single point (12 atoms, 525 k-points, spin-polarised): 3 s on one H100 GPU.", "r²SCAN relaxation (6 atoms, 480 k-points, spin-polarised, 6 steps): 32 s on 4 vCPUs (Intel Xeon Platinum 8488C).", "r²SCAN relaxation (12 atoms, 525 k-points, spin-polarised, 4 steps): 4 s on one H100 GPU.", "r²SCAN single point, 3 runs (6 atoms, light settings): from 9 s (480 k-points) to 17 s (576 k-points, spin-polarised) on 4 vCPUs (AMD EPYC), summing to 37 s.", "r²SCAN single point, 3 runs (12 atoms, spin-polarised, light settings): from 7 s (240 k-points) to 17 s (256 k-points) on 16 vCPUs (AMD EPYC), summing to 36 s.", "r²SCAN single point with band energies, 2 runs (12 atoms, 525 k-points, spin-polarised): 21 s (bands at 14 k-points) and 44 s (bands at 314 k-points) on 16 vCPUs (AMD EPYC).", "Together these used 37 vCPU-minutes and 7 s of an H100."]}}